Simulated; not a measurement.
{"formula": "SrCaCuS3", "space_group": "Cmcm", "property": "magnetic moments under pressure", "method": {"name": "r²SCAN, from cells of slightly less and more volume with the shape and atoms relaxed, at 0 K", "program": "dft", "known_error": "In our tests of r²SCAN on three strongly magnetic metals, the net moment's fall with pressure was within 12% of the measured one in two of them, but three times too small in YFe₂, and in 29 crystals whose d ln m/d ln V was 1 or more, another meta-GGA found no magnetic order in half, and typically differed by a factor of two in the rest."}, "notes": ["The remaining notes are on the crystal's structure and ground state.", "r²SCAN can give a metal moments that are too large, or that the real one lacks, and can choose the wrong order."], "caution": "Some of these results are doubtful; see the notes after them.", "structure": {"cell": {"a": 3.978, "b": 13.066, "c": 10.45}, "sites": [["Sr", "4c", 0, 0.2501, 0.25], ["Ca", "4a", 0, 0, 0], ["Cu", "4c", 0, 0.5232, 0.25], ["S", "4c", 0, 0.9243, 0.25], ["S", "8f", 0, 0.3631, 0.5846]], "relaxed_in": "r²SCAN", "starting_structure": "a calculated one from the Alexandria database"}, "values": {"log_moment_slope_with_log_volume": null, "hydrostatic_bulk_modulus_GPa": null}, "ground_state": {"method": "r²SCAN", "program": "dft", "energy_above_hull_meV_per_atom": 108, "magnetic_order": "antiferromagnetic", "kind_of_order_is_decided_in_this_method": false}, "notes_on_the_results": {"notes": ["Under pressure the cell has a strain that costs next to nothing, so no slope is given.", "Its elastic constants didn't settle whether the structure is mechanically stable, and these results are for it with its symmetry kept.", "The remaining notes are on the crystal's structure and ground state.", "The magnetic order is undecided, since the lowest states are too close to rank with confidence.", "In its magnetic order, a distortion strains the crystal by up to 0.4% and shifts atoms by up to 0.02 Å, which is averaged out in the structure that is given."]}, "run_times": {"this_property": ["r²SCAN relaxation in a fixed cell, 5 runs (24 atoms, 225 k-points, spin-polarised): from 1.7 min (3 steps) to 3.8 min (4 steps) on 16 vCPUs, summing to 14 min."]}}